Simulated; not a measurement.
{"material": "amorphous SiO₂/largely crystalline HfO₂ with an oxide layer of 50% Mg and 50% Sm", "family": "dipole layers between amorphous silica and largely crystalline hafnia", "design": {"dopant": "Mg", "codopant": "Sm", "share": 50}, "added_cations_1e14_per_cm2": {"Mg": 3.63, "Sm": 3.63}, "method": "Learned potentials made this structure. NEP89 quenched the two films, and PET-MAD relaxed them, and then, with every mass set to 25 u, melted the middle of the stack at 5000 K, held it at 3200 K for 4.5 ps, cooled it to 1400 K in 9 ps and then to 100 K, and relaxed it. r²SCAN in our DFT code at 500 eV (PAW, Γ point, dipole correction) then relaxed it for up to 12 steps, towards 0.12 eV/Å. Atoms tagged 0 stayed where the potentials put them, and those tagged 2 moved as one body. The undoped stacks' and crystalline oxides' values were calculated beforehand in our DFT code, with the same PAW files. A threshold shift is the vacuum step of a blank, which is the same stack with a layer of HfO₂, less this stack's. The learned potential is poor for open 4f shells, so it melted Y in place of Sm, and only the DFT relaxation tells the two apart. There Sm is trivalent, with its 4f electrons held in the core, so their levels are left out of the gap.", "check_against_measurements": "This method missed its check: for six elements, differences between mean shifts were 0.32 V off, where 0.25 was allowed and predicting no change gives 0.44. That supports a large change's direction, and not its size. The other quantities are unchecked. No measured shift was compared for Sm.", "limits": "There is no silicon channel, gate metal or fixed charge, and the layer was put at the interface by hand. The potentials have no explicit long-range electrostatics. PET-MAD's energies favour large dipoles more than r²SCAN's do, so it probably exaggerates differences between layers. The slab's free faces can set its gap. The melt's height is fixed by an assumed volume for each oxide, which the added thickness mostly repeats.", "note": "This is one small glass. Its step scatters from glass to glass by 0.6 to 1.2 V, depending on the layer, so only the mean of many is a prediction. A state's shares are as our DFT code divides it among the atoms, and another division would give other shares.", "caution": "Some of these results are doubtful; see the notes after them.", "zero_of_the_shifts": "The blank only adds HfO₂ to HfO₂, which should shift nothing, yet its vacuum step lies 0.26 ± 0.05 V from that of the stack with no layer, for an unknown cause. So the zero of these shifts is unsure by about that much, and those from the blank were mostly more negative than the measured ones.", "threshold_shift_of_all_cells_V": {"mean": -0.436, "standard_error": 0.072, "cells": 128, "mean_from_the_stack_with_no_layer": -0.172}, "r2SCAN": {"vacuum_step_hafnia_less_silica_eV": -1.045, "slab_gap_eV": 3.95, "highest_filled_state_shares": {"O": 0.95, "Si": 0.03, "Hf": 0.01, "Sm": 0.01, "Mg": 0.0}, "lowest_empty_state_shares": {"O": 0.4, "Si": 0.0, "Hf": 0.59, "Sm": 0.0, "Mg": 0.01}, "threshold_shift_V": -0.81, "largest_force_left_eV_per_angstrom": 1.046, "dopants": {"Mg": {"effective_coordination_number": 4.24, "oxygen_bond_angstrom": 2.068, "share_of_its_oxygens_on_Si": 0.38, "share_of_its_oxygens_on_Hf": 0.81}, "Sm": {"effective_coordination_number": 6.18, "oxygen_bond_angstrom": 2.4, "share_of_its_oxygens_on_Si": 0.48, "share_of_its_oxygens_on_Hf": 0.7}}, "Si_O_Si_bridges": 41, "oxygens_on_one_Si": 14, "O_O_bonds": 0}, "structure_from_the_learned_potentials": {"cell_angstrom": [10.5, 10.5, 29.0], "elements": "O O O O O O O O O O Si O O Si O Si O Si Si Si O O Si O Si Si O O O O O O O O O Si Si Si Si O O O O Si Si Si Si O O O O O O Si O Si Si Si O Si Si O O O Si O O O O O O O Hf O O Hf O O O Hf Hf O Hf O Hf Hf Hf Hf O Hf O O Hf O O O Hf Hf Hf O O O O O O O O O O O O Hf Hf O Hf Hf O O O Hf O O Hf O O O O O Hf O O O O O O Hf O O Hf O O O O Hf O Sm Sm O O Mg O O O O O Mg Sm Mg O O Mg Sm", "tags": "000000101001100110010111001110000001011111110011010100101011101010111111111211222211112211212122112222211112221211221211111121212122122122112222111111111111111111", "positions_angstrom": [[5.554, 1.892, 6.473], [6.562, 4.452, 5.965], [10.26, 9.547, 7.91], [0.335, 1.472, 9.029], [4.855, 10.169, 7.838], [3.696, 0.195, 5.497], [9.716, 4.31, 11.844], [0.95, 10.071, 5.584], [2.4, 10.14, 12.75], [6.982, 8.707, 7.938], [5.445, 3.518, 6.767], [10.243, 6.294, 13.44], [4.63, 1.069, 11.705], [2.313, 3.588, 6.401], [0.058, 5.784, 8.176], [3.431, 7.443, 9.84], [2.128, 4.957, 12.727], [0.138, 5.9, 6.562], [1.889, 1.726, 8.633], [5.738, 10.365, 11.568], [4.656, 7.613, 8.743], [2.04, 7.09, 9.077], [6.835, 10.229, 16.807], [8.029, 3.662, 9.83], [2.177, 0.62, 5.957], [10.296, 10.442, 9.239], [5.918, 6.112, 13.217], [2.514, 2.138, 12.62], [6.445, 0.428, 18.276], [8.821, 9.131, 5.88], [3.919, 3.954, 6.309], [5.776, 3.847, 8.357], [0.394, 7.495, 6.212], [2.238, 0.575, 7.565], [6.264, 9.827, 5.697], [9.595, 0.845, 15.765], [7.304, 8.705, 6.325], [3.458, 2.137, 11.316], [0.904, 6.012, 9.508], [0.889, 8.186, 12.199], [8.856, 0.009, 9.953], [6.305, 5.508, 10.439], [3.161, 8.786, 10.681], [2.886, 4.933, 11.317], [7.601, 5.665, 6.407], [6.919, 4.729, 9.161], [8.608, 0.367, 11.52], [1.256, 7.902, 14.961], [7.612, 5.646, 8.03], [3.721, 6.259, 10.905], [9.173, 5.46, 5.961], [7.06, 0.783, 11.614], [2.057, 3.175, 7.948], [10.387, 9.056, 6.368], [0.873, 9.931, 10.346], [5.102, 0.3, 6.353], [6.745, 5.474, 12.025], [5.566, 8.991, 8.703], [1.698, 4.754, 10.171], [1.83, 9.297, 11.526], [8.444, 3.352, 11.363], [7.103, 7.134, 5.87], [5.613, 9.469, 12.899], [1.957, 2.213, 5.534], [9.68, 5.979, 11.983], [1.336, 4.87, 6.051], [5.801, 9.503, 10.209], [8.108, 6.45, 11.99], [3.93, 3.678, 11.137], [10.302, 6.49, 10.591], [2.822, 1.617, 9.934], [9.213, 1.944, 11.767], [10.238, 8.463, 13.795], [1.514, 4.692, 19.173], [3.68, 5.153, 16.11], [1.244, 7.204, 21.971], [6.462, 6.127, 17.254], [7.86, 7.358, 19.789], [8.244, 5.839, 23.447], [9.994, 4.539, 23.075], [4.746, 1.955, 21.974], [4.746, 5.836, 23.443], [6.628, 2.469, 19.136], [9.884, 8.12, 17.197], [9.959, 7.987, 19.175], [10.088, 4.123, 16.226], [6.492, 9.788, 23.073], [6.497, 4.543, 23.074], [2.762, 7.823, 17.676], [8.252, 7.093, 16.536], [6.492, 8.316, 21.681], [7.289, 4.336, 19.32], [1.243, 1.954, 21.975], [1.21, 2.092, 19.888], [1.243, 8.644, 23.496], [8.242, 0.586, 23.45], [4.311, 1.123, 17.133], [10.035, 4.411, 19.515], [9.992, 9.79, 23.074], [2.995, 3.065, 21.689], [9.994, 3.066, 21.688], [8.241, 8.645, 23.493], [4.747, 3.396, 23.5], [0.994, 5.55, 16.619], [1.297, 7.352, 19.907], [4.783, 7.594, 19.815], [9.556, 5.962, 18.543], [4.74, 0.586, 23.446], [9.994, 8.315, 21.684], [2.994, 8.317, 21.684], [2.953, 2.659, 17.573], [8.243, 7.204, 21.968], [2.634, 5.853, 17.692], [4.206, 4.955, 18.907], [4.743, 7.204, 21.969], [2.995, 4.539, 23.076], [3.708, 10.318, 18.532], [1.245, 5.835, 23.444], [9.868, 3.22, 17.965], [6.157, 5.987, 19.209], [4.742, 2.26, 19.859], [1.011, 9.662, 19.015], [2.948, 8.776, 19.442], [1.171, 3.878, 14.877], [8.245, 3.396, 23.5], [7.119, 8.708, 17.26], [9.991, 5.787, 21.488], [5.9, 2.777, 17.322], [8.244, 1.953, 21.975], [8.47, 1.92, 19.854], [1.243, 3.393, 23.503], [2.986, 0.538, 21.489], [8.911, 9.733, 19.378], [2.994, 5.788, 21.489], [9.99, 0.537, 21.49], [2.974, 3.281, 19.428], [4.744, 8.644, 23.497], [6.491, 0.538, 21.489], [10.173, 0.788, 19.193], [8.296, 7.89, 14.709], [1.241, 0.585, 23.448], [6.496, 5.788, 21.486], [6.497, 3.066, 21.686], [2.992, 9.791, 23.074], [9.71, 2.318, 15.074], [1.348, 9.389, 16.561], [0.647, 2.968, 13.083], [5.51, 10.443, 15.893], [10.402, 0.728, 17.182], [1.532, 5.962, 14.427], [8.047, 0.487, 16.053], [10.38, 10.211, 14.91], [2.863, 0.368, 15.895], [9.043, 9.759, 12.554], [8.468, 5.144, 15.813], [6.794, 7.931, 13.416], [5.728, 4.348, 15.873], [6.992, 9.25, 19.49], [4.449, 2.488, 15.128], [7.227, 3.904, 12.305], [2.842, 3.379, 15.7], [3.937, 0.491, 14.005]]}, "structure_after_r2SCAN": {"cell_angstrom": [10.5, 10.5, 29.0], "elements": "O O O O O O O O O O Si O O Si O Si O Si Si Si O O Si O Si Si O O O O O O O O O Si Si Si Si O O O O Si Si Si Si O O O O O O Si O Si Si Si O Si Si O O O Si O O O O O O O Hf O O Hf O O O Hf Hf O Hf O Hf Hf Hf Hf O Hf O O Hf O O O Hf Hf Hf O O O O O O O O O O O O Hf Hf O Hf Hf O O O Hf O O Hf O O O O O Hf O O O O O O Hf O O Hf O O O O Hf O Sm Sm O O Mg O O O O O Mg Sm Mg O O Mg Sm", "tags": "000000101001100110010111001110000001011111110011010100101011101010111111111211222211112211212122112222211112221211221211111121212122122122112222111111111111111111", "positions_angstrom": [[5.554, 1.892, 6.473], [6.562, 4.452, 5.965], [10.26, 9.547, 7.91], [0.335, 1.472, 9.029], [4.855, 10.169, 7.838], [3.696, 0.195, 5.497], [9.789, 4.161, 11.985], [0.95, 10.071, 5.584], [2.022, 10.451, 12.636], [6.982, 8.707, 7.938], [5.445, 3.518, 6.767], [10.263, 6.31, 13.494], [4.608, 1.036, 11.53], [2.313, 3.588, 6.401], [0.058, 5.784, 8.176], [3.422, 7.502, 9.855], [2.404, 5.146, 12.766], [0.138, 5.9, 6.562], [1.889, 1.726, 8.633], [5.708, 10.339, 11.523], [4.656, 7.613, 8.743], [1.994, 7.166, 9.147], [6.532, 10.346, 16.652], [8.067, 3.694, 9.838], [2.177, 0.62, 5.957], [10.296, 10.442, 9.239], [5.944, 6.036, 13.217], [2.796, 2.345, 12.694], [6.176, 0.69, 18.051], [8.821, 9.131, 5.88], [3.919, 3.954, 6.309], [5.776, 3.847, 8.357], [0.394, 7.495, 6.212], [2.238, 0.575, 7.565], [6.264, 9.827, 5.697], [9.23, 0.963, 15.544], [7.304, 8.705, 6.325], [3.536, 2.245, 11.273], [0.919, 5.995, 9.523], [0.915, 8.158, 12.187], [8.8, 0.004, 9.832], [6.331, 5.506, 10.446], [3.162, 8.854, 10.742], [2.991, 5.006, 11.315], [7.601, 5.665, 6.407], [6.919, 4.729, 9.161], [8.525, 0.302, 11.393], [1.242, 8.197, 14.874], [7.612, 5.646, 8.03], [3.821, 6.326, 10.862], [9.173, 5.46, 5.961], [7.008, 0.771, 11.565], [2.057, 3.175, 7.948], [10.387, 9.056, 6.368], [0.827, 9.881, 10.304], [5.102, 0.3, 6.353], [6.786, 5.404, 12.015], [5.566, 8.991, 8.703], [1.797, 4.792, 10.169], [1.757, 9.325, 11.502], [8.49, 3.326, 11.361], [7.103, 7.134, 5.87], [5.581, 9.452, 12.851], [1.957, 2.213, 5.534], [9.75, 5.839, 12.06], [1.336, 4.87, 6.051], [5.827, 9.456, 10.202], [8.168, 6.312, 12.03], [4.049, 3.75, 11.003], [10.307, 6.352, 10.643], [2.718, 1.686, 10.003], [9.163, 1.843, 11.655], [10.178, 8.498, 13.738], [1.156, 4.952, 18.85], [3.296, 5.392, 15.73], [0.992, 7.516, 21.713], [6.206, 6.36, 17.081], [7.713, 7.669, 19.613], [7.992, 6.151, 23.188], [9.742, 4.851, 22.817], [4.494, 2.267, 21.716], [4.494, 6.148, 23.185], [6.401, 2.771, 18.95], [9.671, 8.489, 16.999], [9.697, 8.329, 18.963], [9.817, 4.296, 15.803], [6.24, 10.1, 22.815], [6.245, 4.855, 22.816], [2.508, 7.972, 17.482], [8.094, 7.241, 16.473], [6.24, 8.628, 21.423], [7.194, 4.658, 19.156], [0.991, 2.266, 21.717], [0.975, 2.364, 19.637], [0.991, 8.956, 23.238], [7.99, 0.898, 23.192], [4.163, 1.525, 16.941], [9.507, 4.709, 19.159], [9.74, 10.102, 22.816], [2.743, 3.377, 21.431], [9.742, 3.378, 21.429], [7.989, 8.957, 23.235], [4.495, 3.708, 23.242], [0.643, 5.76, 16.214], [1.044, 7.666, 19.656], [4.607, 7.94, 19.561], [9.212, 6.301, 18.155], [4.488, 0.898, 23.188], [9.742, 8.627, 21.426], [2.742, 8.629, 21.426], [2.802, 3.049, 17.353], [7.991, 7.516, 21.71], [2.264, 6.024, 17.339], [3.954, 5.303, 18.672], [4.491, 7.516, 21.711], [2.743, 4.851, 22.818], [3.263, 10.541, 18.069], [0.993, 6.147, 23.186], [9.604, 3.538, 17.603], [5.776, 6.193, 18.976], [4.474, 2.568, 19.594], [0.75, 9.982, 18.853], [2.702, 9.01, 19.19], [0.944, 3.745, 14.641], [7.993, 3.708, 23.242], [6.883, 8.861, 17.145], [9.739, 6.099, 21.23], [5.77, 3.159, 17.187], [7.992, 2.265, 21.717], [8.284, 2.294, 19.594], [0.991, 3.705, 23.245], [2.734, 0.85, 21.231], [8.617, 10.062, 19.155], [2.742, 6.1, 21.231], [9.738, 0.849, 21.232], [2.63, 3.592, 19.212], [4.492, 8.956, 23.239], [6.239, 0.85, 21.231], [9.924, 1.071, 18.96], [8.252, 7.986, 14.619], [0.989, 0.897, 23.19], [6.244, 6.1, 21.228], [6.245, 3.378, 21.428], [2.74, 10.103, 22.816], [9.245, 2.426, 14.836], [1.263, 9.814, 16.407], [0.534, 2.177, 13.149], [5.156, 10.51, 15.813], [10.029, 0.969, 16.965], [1.613, 6.011, 14.296], [7.711, 0.485, 15.746], [10.186, 10.507, 14.612], [2.559, 1.032, 15.587], [8.938, 9.631, 12.366], [8.123, 5.32, 15.573], [6.813, 7.926, 13.291], [5.663, 4.658, 15.496], [6.724, 9.435, 19.303], [4.498, 2.651, 15.08], [7.226, 3.822, 12.279], [2.711, 3.428, 15.338], [3.91, 0.568, 13.879]]}, "notes_on_the_results": {"known_limit": "Where our DFT code holds a lanthanide's 4f shell in the core, it uses pslibrary's PAW files with an added f projector. That projector was set by agreement with VASP, so a repeat in VASP isn't wholly independent. "}, "run_times": ["melt and quench of 2 cells with the learned potential PET-MAD, 64 runs (162 atoms): 2,073 to 5,385 s each on 4 vCPUs (AMD EPYC, Intel Xeon).", "r²SCAN relaxation in our DFT code, 128 runs (162 atoms): 126 to 837 s each on 16 vCPUs (AMD EPYC, Intel Xeon).", "HSE06 single point in our DFT code, 4 runs (162 atoms): 454 to 574 s each on 16 vCPUs (AMD EPYC)."]}